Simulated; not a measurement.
{"formula": "LuIn3", "space_group": "Pm-3m", "property": "orbital make-up of the electronic states", "method": {"name": "r²SCAN, with Löwdin's projections of the states", "program": "our DFT code", "known_error": "In our tests on 61 crystals, our DFT code and VASP agreed within 0.05 eV on a centre and 1 point on a share nine times in ten, but another choice of orbitals often changes a share by 10 to 60% of itself, and typically moves a centre by 0.1 eV, or by 0.3 for an early metal's d and 0.7 for a metal's p."}, "notes": ["Our DFT code projects the states on free atoms' orbitals, made orthogonal by Löwdin's method, and our own script averages over energy, so counts and shares are approximate.", "A shell's centre is the mean energy of the middle 80% of its filled states, over all its element's atoms, and its marks are the means around their 10% and 90% points. Its count includes its share of the bonds, so a formally empty shell has one too.", "Energies are from the Fermi level, and states are counted down to −12 eV, or −17 for Lu 5d, In 5s and In 5p. A shell may have gaps between its marks, so its centre is a mean and needn't be a level. Weight in a distant band can pull a mark far out, and the centre too.", "Densities of states are of both spins, and are converged to about 5%, except beside narrow peaks and in dips. Those at the Fermi level are averaged over about 0.1 eV, so beside a steep edge they take in its tail.", "The rest of the states lies in shells that aren't named, such as most elements' outer s, or in no orbital, as between the atoms. Most metals' empty p shells aren't projected on, so their neighbours' counts and shares take in part of that weight.", "The d shell of Lu is wide enough to take in part of the neighbours' states, so its weight in the filled states and at the Fermi level can be too high.", "r²SCAN puts Lu's filled 4f levels too high, so their centre is too shallow.", "These states are calculated without spin–orbit coupling, which would split In 5p and Lu 4f."], "values": {"filled_shells": {"Lu 5d": {"electrons_per_atom": 2.4, "centre_eV": -2.43, "lower_mark_eV": -6.4, "upper_mark_eV": -0.4}, "Lu 4f": {"electrons_per_atom": 14.0, "centre_eV": -5.51, "lower_mark_eV": -5.5, "upper_mark_eV": -5.5}, "In 5s": {"electrons_per_atom": 1.1, "centre_eV": -5.6, "lower_mark_eV": -8.9, "upper_mark_eV": -1.7}, "In 5p": {"electrons_per_atom": 2.0, "centre_eV": -3.38, "lower_mark_eV": -7.6, "upper_mark_eV": -0.8}}, "states_at_the_fermi_level_per_eV_per_atom": 0.48, "mean_states_per_eV_per_atom_in_ranges_from_the_fermi_level": {"−1.5 to 0 eV": 0.44, "−0.3 to 0 eV": 0.51, "0 to 0.3 eV": 0.34, "0 to 1.5 eV": 0.41}, "shares_at_the_fermi_level_percent": {"In 5p": 42, "Lu 5d": 30, "In 5s": 22, "the rest": 5}, "states_at_the_fermi_level_per_eV_per_atom_of_its_element": {"Lu 5d": 0.58, "Lu 4f": 0.003, "In 5s": 0.14, "In 5p": 0.27}}, "structure": {"cell": {"a": 4.56}, "sites": [["Lu", "1a", 0, 0, 0], ["In", "3c", 0, 0.5, 0.5]], "relaxed_in": "r²SCAN", "starting_structure": "a measured one from the Crystallography Open Database"}, "ground_state": {"method": "r²SCAN", "program": "our DFT code", "energy_above_hull_meV_per_atom": 0, "magnetic_order": "none"}, "notes_on_the_results": {"notes": ["Within 1.5 eV of the Fermi level the density of states, per eV and atom and averaged over about 0.1 eV, is highest (0.59) at −1.25 eV. Within 1.5 eV of the Fermi level it is lowest (0.20) at +0.35 eV."]}, "run_times": {"this_property": ["Our DFT code, r²SCAN single point with density of states (4 atoms, 8×8×8 k-mesh, 15×15×15 k-mesh for the density of states): 14 s on 4 vCPUs (AMD EPYC)."]}}